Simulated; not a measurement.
{"formula": "NaLi3Pa2S6", "space_group": "C2/m", "property": "band gap", "method": {"name": "HSE06, without phonons or spin–orbit coupling", "program": "dft", "known_error": "We have no test on such magnets, and in our tests on four magnetic dioxides of actinides HSE06 missed the measured gap by 0.3 eV on average."}, "notes": ["Whether the gap is direct is judged in the zone of the magnetic cell, which is twice as large as the crystal's primitive cell and folds its bands.", "HSE06 with spin–orbit coupling isn't set up here for magnets.", "Spin–orbit coupling, which is left out, splits a partly filled f shell, and may change this gap markedly.", "The remaining notes are on the crystal's structure and ground state.", "Few compounds of Pa have been made, so a missing competing phase is likelier than usual.", "A partly filled 5f shell has several states in r²SCAN, and a calculation can end in one that is up to 0.1 eV per atom above the lowest, with another gap and another ranking of the magnetic orders.", "r²SCAN puts the filled 5f levels of protactinium too high and the empty ones too low, which can close a gap.", "The ground state's two gaps alone don't show whether spin–orbit coupling has inverted the bands.", "r²SCAN can give a metal moments that are too large, or that the real one lacks, and can choose the wrong order."], "caution": "Some of these results are doubtful; see the notes after them.", "values": {"band_gap_eV": 1.33, "gap_type": "indirect", "least_direct_gap_eV": 1.54, "band_gap_with_spin_orbit_eV": null, "sizes_of_the_largest_moments_within_atomic_spheres_μB": {"Pa": 0.88}}, "structure": {"cell": {"a": 16.627, "b": 3.896, "c": 7.852, "beta": 101.6}, "sites": [["Na", "2a", 0, 0, 0], ["Li", "2c", 0, 0, 0.5], ["Li", "4i", 0.3392, 0, 0.1601], ["Pa", "4i", 0.3418, 0, 0.6798], ["S", "4i", 0.1713, 0, 0.5775], ["S", "4i", 0.1728, 0, 0.086], ["S", "4i", 0.4998, 0, 0.7339]], "relaxed_in": "r²SCAN", "starting_structure": "a calculated one from the Alexandria database"}, "ground_state": {"method": "r²SCAN", "program": "dft", "energy_above_hull_meV_per_atom": 45, "band_gap_eV": 0.0, "band_gap_with_spin_orbit_eV": 0.07, "magnetic_order": "antiferromagnetic", "kind_of_order_is_decided_in_this_method": false}, "notes_on_the_results": {"notes": ["HSE06's state is the lower of two that were found with the d or f orbitals filled differently, by 10 meV per atom.", "The structure was relaxed as a metal's, since r²SCAN leaves it no gap.", "The remaining notes are on the crystal's structure and ground state.", "The ground state's moments on protactinium are the spins alone, without the orbital moments that spin–orbit coupling brings. The real moments on protactinium, and their order, may be quite different, or they may vanish.", "The magnetic order is undecided, since the lowest states are too close to rank with confidence.", "The ground state's bands, in r²SCAN, touch or overlap only slightly, and that functional can close a real gap."]}, "run_times": {"this_property": ["HSE06 single point with band energies, 3 runs (24 atoms, 40 k-points, spin-polarised): from 27 min (bands at 4 k-points) to 29 min (bands at 7 k-points) on 32 vCPUs (Intel Xeon), summing to 83 min.", "PBEsol+U single point, 2 runs (24 atoms, 12 k-points, spin-polarised): 53 to 59 s each on 4 vCPUs (Intel Xeon).", "PBEsol+U search for the lowest filling of the orbitals (24 atoms, 12 k-points, spin-polarised, light settings): 6.5 min on 4 vCPUs (Intel Xeon).", "Together these used 45 vCPU-hours."]}}